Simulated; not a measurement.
{"formula": "Hf3NbCo8", "space_group": "R3m", "property": "magnetic moments under pressure", "method": {"name": "r²SCAN, from cells of slightly less and more volume with the shape and atoms relaxed, at 0 K", "program": "dft", "known_error": "In our tests of r²SCAN on three strongly magnetic metals, the net moment's fall with pressure was within 12% of the measured one in two of them, but three times too small in YFe₂, and in 29 crystals whose d ln m/d ln V was 1 or more, another meta-GGA found no magnetic order in half, and typically differed by a factor of two in the rest."}, "notes": ["The values leave out spin–orbit coupling.", "The remaining notes are on the crystal's structure and ground state.", "r²SCAN puts the magnetic metals Cr, Fe and Co too low in energy beside many of their compounds, so one that has been made can seem unstable, most of all where that element is among its competing phases.", "r²SCAN can give a metal moments that are too large, or that the real one lacks, and can choose the wrong order."], "structure": {"cell": {"a": 4.853, "c": 23.754}, "sites": [["Hf", "3a", 0, 0, 0], ["Hf", "3a", 0, 0, 0.1268], ["Hf", "3a", 0, 0, 0.5051], ["Nb", "3a", 0, 0, 0.6298], ["Co", "3a", 0, 0, 0.3145], ["Co", "3a", 0, 0, 0.8149], ["Co", "9b", 0.1667, 0.8333, 0.8983], ["Co", "9b", 0.1667, 0.8333, 0.3981]], "relaxed_in": "r²SCAN", "starting_structure": "a calculated one from the Alexandria database"}, "values": {"log_moment_slope_with_log_volume": 1.46, "hydrostatic_bulk_modulus_GPa": 190}, "ground_state": {"method": "r²SCAN", "program": "dft", "energy_above_hull_meV_per_atom": 46, "magnetic_order": "ferromagnetic"}, "notes_on_the_results": {"notes": ["With 2% less and more volume (steps of 0.02 in ln V), and the shape and atoms relaxed, in the same magnetic order, the pressure changes by +3.97 and −3.63 GPa, which is a bulk modulus of 190 GPa. Each 1% of volume changes a by 0.34% and c by 0.33%.", "The integral of the spin density's size, which is 1.12 μB per atom, changes by −2.89% when squeezed and by +2.96% when stretched, so d ln m/d ln V is 1.46. The net moment changes by −0.102 and +0.105 μB per formula unit."]}, "run_times": {"this_property": ["r²SCAN relaxation in a fixed cell, 5 runs (12 atoms, 500 k-points, spin-polarised): from 44 s (1 step) to 1.8 min (4 steps) on 16 vCPUs (Intel Xeon), summing to 6.7 min."]}}